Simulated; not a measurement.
{"formula": "Cs2Y2US6", "space_group": "C2/m", "property": "orbital make-up of the electronic states", "method": {"name": "r²SCAN+rVV10, with Löwdin's projections of the states", "program": "our DFT code", "known_error": "In our tests on 61 crystals, our DFT code and VASP agreed within 0.05 eV on a centre and 1 point on a share nine times in ten, but another choice of orbitals often changes a share by 10 to 60% of itself, and typically moves a centre by 0.1 eV, or by 0.3 for an early metal's d and 0.7 for a metal's p."}, "notes": ["Our DFT code projects the states on free atoms' orbitals, made orthogonal by Löwdin's method, and our own script averages over energy, so counts and shares are approximate.", "A shell's centre is the mean energy of the middle 80% of its filled states, over all its element's atoms, and its marks are the means around their 10% and 90% points. Its count includes its share of the bonds, so a formally empty shell has one too.", "Energies are from the valence-band top, and states are counted down to −12 eV, or −17 for Cs 5p, Y 4d, U 6d and S 3p. A shell may have gaps between its marks, so its centre is a mean and needn't be a level. Weight in a distant band can pull a mark far out, and the centre too.", "In reality the 5f states of U are much changed by spin–orbit coupling and by correlation, which are left out, so their figures are only a rough guide.", "The shares of the highest filled and the lowest empty state are means over any states that are degenerate with them. Those within 0.3 eV can differ, since a flatter band nearby can outweigh that state.", "The rest of the states lies in shells that aren't named, such as most elements' outer s, or in no orbital, as between the atoms. Most metals' empty p shells aren't projected on, so their neighbours' counts and shares take in part of that weight.", "The empty d shell of Cs isn't projected on, so the other atoms' shares take in part of that weight.", "The d shells of Y and U are wide enough to take in part of the neighbours' states, so their weight in the filled states can be too high.", "These states are calculated without spin–orbit coupling, which would split Cs 5p.", "The remaining notes are on the crystal's structure and ground state.", "A partly filled 5f shell has several states in r²SCAN, and a calculation can end in one that is up to 0.1 eV per atom above the lowest, with another gap and another ranking of the magnetic orders.", "The ground state's moments on uranium are the spins alone, without the orbital moments that spin–orbit coupling brings. The real moments on uranium, and their order, may be quite different, or they may vanish.", "r²SCAN puts the filled 5f levels of uranium too high and the empty ones too low, so the real gap may be much wider than r²SCAN's.", "With spin–orbit coupling a gap in r²SCAN+rVV10 is usually too narrow, so it needn't be nearer the real one than the gap without.", "r²SCAN+rVV10 can choose the wrong magnetic order, or give one to a crystal that really has none."], "caution": "The crystal's structure or ground state is in some doubt; see the notes after the results.", "structure": {"cell": {"a": 6.96, "b": 12.091, "c": 8.495, "beta": 106.2}, "sites": [["Cs", "4g", 0, 0.1682, 0], ["Y", "4h", 0, 0.3333, 0.5], ["U", "2c", 0, 0, 0.5], ["S", "4i", 0.2686, 0, 0.3216], ["S", "8j", 0.225, 0.1657, 0.6787]], "relaxed_in": "r²SCAN+rVV10", "starting_structure": "a calculated one from the Alexandria database"}, "values": {"filled_shells": {"Cs 5p": {"electrons_per_atom": 6.0, "centre_eV": -8.93, "lower_mark_eV": -9.4, "upper_mark_eV": -8.6}, "Y 4d": {"electrons_per_atom": 1.7, "centre_eV": null, "lower_mark_eV": null, "upper_mark_eV": -2.2}, "U 6d": {"electrons_per_atom": 2.3, "centre_eV": null, "lower_mark_eV": null, "upper_mark_eV": -2.6}, "U 5f": {"electrons_per_atom": 2.8, "centre_eV": -0.7, "lower_mark_eV": -2.4, "upper_mark_eV": 0.0}, "S 3p": {"electrons_per_atom": 4.8, "centre_eV": -2.65, "lower_mark_eV": -3.7, "upper_mark_eV": -1.7}}, "shares_within_0.3_eV_of_the_valence_band_top_percent": {"U 5f": 88, "S 3p": 8, "Y 4d": 2, "the rest": 1}, "shares_within_0.3_eV_of_the_conduction_band_bottom_percent": {"U 5f": 78, "S 3p": 11, "Y 4d": 7, "the rest": 4}, "shares_of_the_highest_filled_state_percent": {"U 5f": 88, "S 3p": 9, "Y 4d": 2, "the rest": 1}, "shares_of_the_lowest_empty_state_percent": {"U 5f": 79, "Y 4d": 11, "S 3p": 7, "the rest": 4}}, "ground_state": {"method": "r²SCAN+rVV10", "program": "our DFT code", "energy_above_hull_meV_per_atom": 0, "magnetic_order": "antiferromagnetic"}, "notes_on_the_results": {"notes": ["Part of Y 4d lies far down, among the s bands, which pull its lower mark down to −12.2 eV, and can pull its centre too, which comes out at −3.92 eV, so neither is given as a value.", "Part of U 6d lies far down, among the s bands, which pull its lower mark down to −12.5 eV, and can pull its centre too, which comes out at −4.81 eV, so neither is given as a value.", "The highest energy at which Cs 5p holds most of the states is −8.59 eV, and the next band begins 4.25 eV above that.", "The remaining notes are on the crystal's structure and ground state.", "In its magnetic order, a distortion strains the crystal by up to 0.3%, which is averaged out in the structure that is given."]}, "run_times": {"this_property": ["Our DFT code, r²SCAN+rVV10 single point with density of states (22 atoms, 60 k-points, 280-point k-mesh for the density of states, spin-polarised): 9.7 min on 16 vCPUs (Intel Xeon)."]}}